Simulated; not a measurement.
{"formula": "Na2CaEuF8", "space_group": "I-4m2", "property": "magnetic ground state among collinear orders", "method": {"name": "r²SCAN", "program": "dft", "known_error": "On compounds whose moments are Eu's in our tests, it told rightly whether a magnet has a net moment or is an antiferromagnet in 40 of 65, gave a net moment to 25 of the 51 antiferromagnets, and gave moments to all 6 that have no magnetic order. Its competing phases and elements may have used any of our builds. Put on one zero, their energies agreed within 0.13 meV per atom in nine of ten, but about one magnetic run in fifty ended in another state."}, "notes": ["The moments are spins alone, and a site's is that within a sphere whose radius is about 0.4 of its atom's shortest bond.", "r²SCAN puts Eu's filled 4f levels too high, which narrows the gap of a compound of divalent Eu or closes it, and its volume can be 5% too small. It also binds trivalent Eu too weakly, by about 0.6 eV for each Eu atom beyond its usual error, in our test against measurement.", "Beside the open 4f shell of trivalent Ce, Eu or Yb, the gap in r²SCAN usually opens at the 4f levels, and was 4 to 8 times too narrow in our tests on five oxides."], "caution": "Some of these results are doubtful; see the notes after them.", "structure": {"cell": {"a": 5.408, "c": 10.847}, "sites": [["Na", "2a", 0, 0, 0], ["Na", "2c", 0, 0.5, 0.25], ["Ca", "2b", 0, 0, 0.5], ["Eu", "2d", 0, 0.5, 0.75], ["F", "16j", 0.2355, 0.2576, 0.628]], "relaxed_in": "r²SCAN", "starting_structure": "a calculated one from the Alexandria database"}, "values": {"magnetic_order": "ferromagnetic", "kind_of_order_is_decided_in_this_method": false, "net_moment_μB_per_formula_unit": 5.0, "magnetisation_T": 0.37, "site_moments_μB": {"Eu": 5.54, "F": [-0.07, -0.11]}, "list_of_orders_from_another_structure_or_filling": [{"order": "parallel spins", "energy_meV_per_magnetic_atom": 0}, {"order": "spins opposed in none of the Eu–Eu pairs at 5.41 Å and all at 6.63 Å", "energy_meV_per_magnetic_atom": 2.4}, {"order": "spins opposed in all of the Eu–Eu pairs at 5.41 Å and none at 6.63 Å", "energy_meV_per_magnetic_atom": 10.4}, {"order": "spins opposed in all of the Eu–Eu pairs at 5.41 Å and all at 6.63 Å", "energy_meV_per_magnetic_atom": 11.6}]}, "ground_state": {"method": "r²SCAN", "program": "dft", "energy_above_hull_meV_per_atom": 6}, "notes_on_the_results": {"notes": ["By their coarse meshes of k-points, the list's energies can be several meV off.", "The runs in the list of orders had another structure, spin state or filling of the orbitals than the ground state, so their energies don't measure the coupling of its spins.", "Its Eu has a moment of about 6 μB, which marks it as trivalent, or nearly so. The real trivalent ion has no moment in its ground state, since its orbital moment, which is left out here, cancels its spin. r²SCAN also puts its one empty majority-spin 4f level at or just above the Fermi level, which closes any real gap or makes it far too narrow.", "The magnetic order is undecided, since the lowest states are too close to rank with confidence. One of them has opposed spins and no net moment, and the values are for another.", "This is the lowest state found from ten collinear starts. The list's distances and energies, per Eu, are from rougher runs with fewer k-points, on one structure close to the final one. With the two compared states relaxed and with the full k-points, the best other state lies 2.4 meV per Eu higher.", "Parallel spins gain 48 meV per Eu on leaving the crystal's symmetry, under which the electrons share a degenerate level's orbitals equally. That comes from filling some of those orbitals rather than others, together with the distortion, and mostly from the filling if the atoms hardly move.", "Spin–orbit coupling, which the search of orders leaves out, splits an f shell's levels by itself, so the real crystal may gain nothing by distorting.", "A distortion to a lower symmetry strains the crystal by up to 0.3% and shifts atoms by up to 0.04 Å, which is averaged out in the structure that is given. Before that averaging, Eu has 8 F (4 at 2.23 and 4 at 2.28 Å)."]}}